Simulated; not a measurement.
{"formula": "Ag2CdI4", "space_group": "I-42m", "property": "dielectric response", "method": {"name": "r²SCAN perturbation theory for the field, and r²SCAN+rVV10 finite displacements for the vibrations, at 0 K", "program": "dft", "known_error": "In our tests against measurements, in r²SCAN, electronic permittivities under 5, in transition metals' compounds, were typically 10% off (4 crystals), and static ones under 20 were 4% off (85, mostly measured at room temperature)."}, "notes": ["The indices and the reflectance, at normal incidence, hold well below the gap and above the vibrations, and the polarisability is by Clausius and Mossotti's relation. A single permittivity is a mean over directions, and the single index and the reflectance follow from the mean electronic permittivity. The principal indices are listed lowest first, and the birefringence is their spread.", "Tensors have x along a and y in the plane of a and b, and a Born tensor is that of the atom at its site's listed position, with a row for each direction of the field.", "The listed frequencies are harmonic, at Γ and transverse, with each degenerate set given once. Stability away from Γ wasn't calculated.", "The static permittivity is for a cell that keeps its shape, so it leaves out any part from a piezoelectric strain.", "The values leave out spin–orbit coupling.", "The remaining notes are on the crystal's structure and ground state.", "r²SCAN+rVV10 puts Cu's and Ag's filled d levels too high, so such a compound's gap is typically 1 to 2 eV too narrow, and can close.", "With spin–orbit coupling a gap in r²SCAN+rVV10 is usually too narrow, so it needn't be nearer the real one than the gap without."], "structure": {"cell": {"a": 6.386, "c": 12.574}, "sites": [["Ag", "4d", 0, 0.5, 0.25], ["Cd", "2a", 0, 0, 0], ["I", "8i", 0.2339, 0.2339, 0.384]], "relaxed_in": "r²SCAN+rVV10", "starting_structure": "a calculated one from the Materials Project"}, "values": {"static_permittivity": 6.41, "electronic_permittivity": 4.5, "ionic_permittivity": 1.91, "refractive_index": 2.12, "principal_refractive_indices": [2.119, 2.119, 2.126], "birefringence": 0.008, "reflectance_below_the_gap": 0.129, "electronic_polarisability_Å3_per_formula_unit": 33.0, "static_permittivity_tensor": [[6.25, 0, 0], [0, 6.25, 0], [0, 0, 6.73]], "electronic_permittivity_tensor": [[4.49, 0, 0], [0, 4.49, 0], [0, 0, 4.52]], "born_charges_e": [{"site": "Ag", "mean": 1.16, "tensor": [[1.17, -0.1, 0], [0.1, 1.17, 0], [0, 0, 1.15]]}, {"site": "Cd", "mean": 2.19, "tensor": [[2.14, 0, 0], [0, 2.14, 0], [0, 0, 2.28]]}, {"site": "I", "mean": -1.13, "tensor": [[-1.12, 0.05, -0.3], [0.05, -1.12, -0.3], [-0.39, -0.39, -1.15]]}], "infrared_active_frequencies_cm-1": [31, 34, 49, 102, 106, 110, 129, 145], "permittivity_that_each_adds": [0.18, 0.05, 0.18, 0.31, 0.2, 0.48, 0.25, 0.26], "other_optical_frequencies_cm-1": [35, 81, 106, 120, 129], "highest_polar_longitudinal_frequency_cm-1": 153}, "ground_state": {"method": "r²SCAN+rVV10", "program": "dft", "energy_above_hull_meV_per_atom": 21, "magnetic_order": "none"}, "notes_on_the_results": {"notes": ["Of the 1.91 that the ions add to the mean permittivity, 0.48 comes from the vibration at 110 cm⁻¹ (kinetic energy 56% I and 43% Ag), 0.31 from that at 102 cm⁻¹ (72% Ag and 28% I) and 0.26 from that at 145 cm⁻¹ (53% Cd and 47% I). The lowest vibration that adds 0.1 or more is at 31 cm⁻¹ (53% I and 37% Ag), and adds 0.18. The polar vibrations' mean frequency, weighted by what each adds and taken over inverse squares, is 68 cm⁻¹.", "The lowest optical vibration's kinetic energy is 53% I and 37% Ag, and the highest one's 53% Cd and 47% I."]}, "run_times": {"this_property": ["r²SCAN+rVV10 finite-difference Γ-point phonons with their ground state (7 atoms, 75 k-points): 33 s on 16 vCPUs (AMD EPYC).", "r²SCAN DFPT permittivity and Born charges with their ground state (7 atoms, 75 k-points, further k-points of its own for the field's response): 17 s on 16 vCPUs (AMD EPYC).", "Together these used 13 vCPU-minutes."]}}